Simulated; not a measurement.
{"material": "amorphous Ta₆₇Ge₂₀Nb₁₃ oxide", "family": "optical oxide films and glasses", "design": {"base": "Ta", "second": "Ge", "second_percent": 20, "third": "Nb", "third_percent": 13, "fourth": null, "fourth_percent": 0}, "nominal_atomic_percent": {"Ge": 5.88, "Nb": 3.82, "O": 70.59, "Ta": 19.71}, "method": "One cell of this glass, which learned potentials quenched from the melt and DFT then relaxed. One cell's values scatter about the glass's. Springs kept the hot anions from pairing. So fast a quench leaves more disorder than a real glass has, and the composition may really crystallise or unmix. VASP then calculated the cells in r²SCAN+rVV10 at one k-point, without spin. A cell counts as relaxed if no force is over 0.15 eV/Å. A learned potential proposes how the ions follow a strain or a field, and directions in which it slides are pinned. That can leave one cell's modulus a fifth too high. The moduli are Voigt's averages, an upper bound. Neighbours are counted within 1.32 times the cation's usual distance to its three nearest anions, and their means are over the cations. The mean bond length averages each kind of bond's median. The formation energy is from the elements' crystals and molecules, whose runs had their own cutoff and k-meshes, with no correction. The electrons' responses are plain r²SCAN's. The spectrum is of independent electrons on a finer mesh, with the empty bands raised by HSE06's shift. Tauc's line is fitted where α is 30,000 to 200,000 per cm, and no gap is given where it ends well below the cells' lowest transitions. The index is at 633 nm, from ε∞ in a finite field, with that spectrum's dispersion.", "check_against_measurements": {"summary": "Against measurements on dense films and bulk glasses of oxides and oxynitrides, this method's mean error, and its root-mean-square error in a change, were: density 1% low and 5% (45 cases); Young's modulus 18% low and 21% (29 cases); index 1% high and 3% (34 cases); dielectric constant κ 3% low and 37% (76 cases); Tauc gap 13% low and 23% (31 cases, and 1 with no value). Over amorphous materials of all sorts, they were 1% high and 2% for 50 bond lengths, and 1% high and 13% for 53 coordination numbers. No formation energy or thermal conductivity was compared.", "properties": {"density": {"bar": "met", "least_change_taken_as_resolved": "12%"}, "Young's modulus": {"bar": "missed, with an error in a change of 21% (23% among films), against a bar of 11% and 64% for predicting no change", "least_change_taken_as_resolved": "26%"}, "refractive index": {"bar": "missed, with an error in a change of 4.1% among films, against a bar of 3.5% and 19% for predicting no change", "least_change_taken_as_resolved": "7%"}, "dielectric constant κ": {"bar": "missed, with an error in a change of 37% (45% among films), against a bar of 15% and 90% for predicting no change", "least_change_taken_as_resolved": "57%"}, "Tauc gap": {"bar": "missed, with an error in a change of 23%, against a bar of 9% and 39% for predicting no change", "least_change_taken_as_resolved": "26%"}, "mean bond length": {"bar": "missed, with an error in a change of 2.7% among films, against a bar of 2% and 22% for predicting no change", "least_change_taken_as_resolved": "4%"}, "mean coordination number": {"bar": "missed, with an error in a change of 13% (15% among films), against a bar of 10% and 69% for predicting no change", "least_change_taken_as_resolved": "17%"}}}, "atoms_in_the_cell": {"Ge": 6, "Nb": 4, "O": 72, "Ta": 20}, "density_g_per_cm3": 6.496, "youngs_modulus_gpa": 98.611, "mean_coordination": 5.567, "mean_bond_length_angstrom": 1.946, "formation_energy_ev_per_atom": -2.75, "static_dielectric_constant": 14.715, "refractive_index": 2.037, "tauc_gap_ev": 4.677, "bulk_modulus_gpa": 73.668, "shear_modulus_gpa": 38.613, "electronic_dielectric_constant": 3.985, "hse06_gap_between_levels_at_gamma_ev": 4.367, "failures": [], "structure_from_the_learned_potential": {"cubic_cell_side_angstrom": 11.433, "positions_angstrom": {"Ge": [[1.951, 2.622, 3.162], [2.395, 2.879, 6.914], [2.877, 11.138, 0.012], [10.493, 9.13, 9.615], [5.792, 8.433, 7.216], [5.696, 6.88, 3.391]], "Nb": [[7.724, 4.829, 5.476], [7.497, 2.463, 10.726], [0.045, 9.257, 1.252], [8.514, 8.74, 6.89]], "O": [[5.269, 8.348, 4.221], [2.827, 0.135, 9.741], [7.677, 0.357, 4.969], [9.114, 8.608, 8.696], [5.844, 1.7, 11.192], [11.262, 7.215, 6.605], [0.84, 4.776, 10.432], [9.798, 2.049, 7.805], [5.462, 1.884, 5.236], [7.128, 1.134, 7.598], [10.138, 10.685, 1.504], [6.858, 3.988, 9.825], [0.393, 8.219, 9.029], [2.182, 6.4, 8.256], [7.704, 4.797, 7.455], [1.156, 11.348, 7.257], [9.036, 1.61, 2.928], [4.631, 5.51, 3.914], [6.1, 1.53, 2.513], [5.169, 2.772, 8.169], [8.557, 5.502, 0.239], [0.794, 2.384, 6.54], [8.402, 2.773, 5.565], [9.692, 3.352, 10.147], [1.289, 10.607, 0.614], [3.408, 7.338, 10.799], [9.247, 10.596, 7.064], [10.527, 1.408, 0.206], [1.45, 7.906, 1.132], [6.951, 6.495, 2.202], [9.542, 5.059, 5.77], [10.396, 1.13, 5.57], [10.381, 8.605, 11.307], [7.039, 6.315, 4.685], [1.875, 7.762, 4.943], [3.94, 9.775, 0.283], [4.542, 7.126, 1.944], [8.998, 4.644, 2.996], [6.841, 9.725, 6.617], [4.835, 5.831, 8.652], [3.51, 0.93, 1.062], [8.128, 2.972, 0.911], [4.798, 11.017, 7.676], [1.493, 4.313, 3.212], [9.425, 8.38, 5.325], [7.214, 7.347, 7.156], [10.693, 10.899, 9.582], [5.707, 4.405, 6.169], [11.366, 4.594, 7.482], [2.04, 1.474, 4.494], [0.8, 2.024, 9.746], [5.816, 4.026, 1.32], [2.773, 9.103, 8.473], [10.935, 3.385, 4.473], [0.125, 0.128, 3.51], [11.141, 6.397, 3.91], [6.725, 3.745, 3.883], [2.648, 3.712, 8.436], [10.983, 4.925, 1.233], [3.159, 3.805, 5.657], [3.758, 2.891, 2.968], [3.095, 10.327, 5.781], [4.268, 7.909, 6.535], [0.808, 2.102, 1.942], [3.385, 3.285, 11.394], [5.322, 8.436, 8.902], [3.086, 9.175, 2.964], [3.295, 1.399, 7.111], [0.307, 9.92, 5.374], [11.135, 8.742, 2.997], [10.293, 6.154, 9.487], [8.442, 1.041, 9.981]], "Ta": [[4.712, 3.822, 4.594], [10.626, 0.929, 2.115], [3.304, 8.278, 1.263], [10.456, 3.381, 6.324], [4.765, 2.413, 1.191], [3.673, 7.435, 9.019], [1.986, 3.391, 10.14], [10.374, 1.317, 9.814], [8.706, 0.825, 6.576], [11.369, 8.161, 4.852], [7.609, 4.826, 1.717], [0.676, 0.392, 5.382], [6.007, 4.492, 8.191], [0.319, 6.438, 8.178], [5.335, 1.267, 7.042], [2.841, 10.855, 7.916], [10.23, 4.951, 10.894], [11.04, 4.786, 3.136], [3.443, 8.774, 4.847], [7.383, 1.822, 3.836]]}}, "structure_relaxed_by_dft": {"cubic_cell_side_angstrom": 11.256, "positions_angstrom": {"Ge": [[2.004, 2.722, 2.931], [1.977, 3.115, 7.294], [2.919, 10.971, 0.659], [10.277, 8.64, 9.393], [5.425, 9.32, 7.232], [5.61, 6.753, 3.361]], "Nb": [[7.635, 4.69, 5.28], [7.509, 2.298, 10.372], [11.179, 8.916, 1.183], [8.235, 8.672, 6.774]], "O": [[5.109, 8.241, 4.146], [2.644, 0.61, 10.388], [7.611, 0.493, 4.548], [8.894, 8.112, 8.471], [5.788, 1.759, 10.909], [11.038, 6.907, 6.402], [0.536, 3.979, 11.144], [9.639, 1.761, 7.622], [4.89, 1.886, 5.502], [6.971, 1.407, 7.555], [9.999, 10.507, 1.065], [7.043, 3.864, 9.455], [0.445, 7.876, 8.789], [2.434, 6.469, 7.81], [7.788, 5.156, 7.169], [1.292, 10.863, 7.076], [9.326, 1.598, 2.478], [4.519, 5.505, 4.093], [6.331, 1.608, 2.31], [4.958, 3.168, 8.215], [8.302, 5.526, 11.027], [0.85, 2.025, 6.387], [8.384, 2.638, 5.54], [9.582, 3.038, 9.759], [1.241, 10.464, 0.996], [3.378, 7.11, 10.537], [9.19, 10.368, 7.034], [11.055, 1.442, 11.064], [1.361, 7.663, 1.007], [6.994, 6.471, 2.18], [9.666, 4.735, 5.307], [10.199, 0.91, 5.456], [10.115, 8.135, 11.073], [6.994, 6.213, 4.581], [1.768, 7.722, 4.84], [3.864, 9.549, 0.303], [4.51, 6.816, 1.875], [8.463, 4.09, 3.199], [6.833, 10.262, 6.587], [5.027, 6.136, 8.541], [3.887, 0.773, 1.625], [8.16, 2.991, 0.667], [4.443, 10.973, 7.753], [1.182, 4.276, 2.827], [9.105, 8.11, 5.244], [6.572, 7.894, 6.798], [10.605, 10.376, 9.379], [5.727, 4.409, 6.173], [0.411, 4.255, 7.074], [2.076, 1.675, 4.291], [0.915, 1.4, 8.946], [5.923, 4.092, 1.26], [2.646, 9.347, 8.955], [10.925, 2.931, 4.212], [0.299, 0.134, 3.32], [10.963, 6.32, 3.706], [6.385, 3.456, 4.12], [2.094, 3.628, 9.015], [9.913, 4.896, 1.46], [3.004, 3.874, 6.008], [3.789, 3.131, 2.936], [2.643, 10.516, 4.913], [3.942, 8.597, 6.56], [1.35, 1.9, 1.506], [3.321, 3.008, 0.154], [5.245, 8.742, 8.896], [2.977, 8.917, 2.722], [3.068, 1.638, 7.604], [0.077, 9.756, 5.213], [10.659, 8.585, 2.874], [10.632, 5.609, 9.274], [8.447, 0.703, 9.967]], "Ta": [[4.451, 3.779, 4.776], [10.857, 0.751, 1.733], [3.261, 7.927, 1.111], [10.375, 2.95, 6.016], [4.827, 2.449, 1.202], [3.679, 7.644, 8.821], [1.628, 2.554, 10.568], [10.257, 0.982, 9.323], [8.327, 0.631, 6.339], [11.035, 8.008, 4.756], [7.666, 4.91, 1.433], [0.927, 0.31, 5.184], [6.103, 4.748, 8.055], [0.595, 6.187, 7.853], [5.065, 1.548, 7.274], [2.451, 11.148, 8.438], [10.026, 4.592, 10.68], [10.569, 4.616, 3.285], [3.264, 8.795, 4.634], [7.695, 2.032, 3.449]]}}, "run_times": ["melt and quench on the learned potential PET-MAD-S 1.6 (with VASP's single points, to correct its pressure), 6 runs (102 atoms): 7,644 to 14,296 s each on 4 vCPUs (AMD EPYC).", "r²SCAN+rVV10 relaxation in VASP, 6 runs (102 atoms): 1,503 to 3,770 s each on 16 vCPUs (AMD EPYC, Intel Xeon).", "r²SCAN response to a field in VASP, 4 runs (102 atoms): 3,195 to 5,313 s each on 16 vCPUs (AMD EPYC).", "r²SCAN+rVV10 force constants in VASP, 4 runs (102 atoms): 1,310 to 1,929 s each on 16 vCPUs (AMD EPYC, Intel Xeon).", "r²SCAN+rVV10 elastic constants in VASP, 6 runs (102 atoms): 1,465 to 3,449 s each on 16 vCPUs (AMD EPYC, Intel Xeon).", "HSE06 levels in VASP, 4 runs (102 atoms): 343 to 460 s each on 16 vCPUs (AMD EPYC).", "r²SCAN optical spectrum in VASP, 4 runs (102 atoms): 745 to 1,693 s each on 16 vCPUs (AMD EPYC).", "r²SCAN response to a field in VASP (again, by damped steps, as the Born charges had missed their sum rule) (102 atoms): 5,935 s on 16 vCPUs (AMD EPYC)."]}